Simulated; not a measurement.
{"formula": "CsHS2O6F2", "space_group": "C2/c", "property": "dielectric response", "method": {"name": "r²SCAN perturbation theory, at 0 K", "program": "dft", "known_error": "In our tests against measurements, in r²SCAN, electronic permittivities of main-group and closed-shell compounds were typically 4% too high (65 crystals), but no tested crystal was molecular or hydrogen-bonded."}, "notes": ["The indices and the reflectance, at normal incidence, hold well below the gap and above the vibrations, and the polarisability is by Clausius and Mossotti's relation. A single permittivity is a mean over directions, and the single index and the reflectance follow from the mean electronic permittivity. The principal indices are listed lowest first, and the birefringence is their spread.", "Tensors have x along a and y in the plane of a and b, and a Born tensor is that of the atom at its site's listed position, with a row for each direction of the field. An element's sites are numbered in the structure's order.", "The listed frequencies are harmonic, at Γ and transverse, with each degenerate set given once, and a negative one is imaginary. Stability away from Γ wasn't calculated.", "The remaining notes are on the crystal's structure and ground state.", "The gap in r²SCAN is typically 20 to 30% too narrow, by our tests."], "caution": "Some of these results are doubtful; see the notes after them.", "values": {"static_permittivity": null, "electronic_permittivity": 2.11, "ionic_permittivity": null, "refractive_index": 1.45, "principal_refractive_indices": [1.436, 1.438, 1.484], "birefringence": 0.048, "reflectance_below_the_gap": 0.034, "electronic_polarisability_Å3_per_formula_unit": 12.3, "static_permittivity_tensor": null, "electronic_permittivity_tensor": [[2.09, 0, -0.06], [0, 2.07, 0], [-0.06, 0, 2.17]], "born_charges_e": [{"site": "Cs", "mean": 1.37, "tensor": [[1.42, 0, 0.02], [0, 1.38, 0], [-0.01, 0, 1.3]]}, {"site": "H", "mean": 1.09, "tensor": [[0.96, 0.54, -0.63], [0.6, 0.87, -0.55], [-1.31, -1.07, 1.44]]}, {"site": "S", "mean": 3.26, "tensor": [[2.99, 0.05, -0.26], [0.03, 3.12, -0.15], [0.12, 0.04, 3.68]]}, {"site": "O1", "mean": -1.11, "tensor": [[-1.05, -0.37, -0.07], [-0.47, -1.21, -0.21], [-0.21, -0.3, -1.07]]}, {"site": "O2", "mean": -1.1, "tensor": [[-1.43, -0.24, 0.35], [-0.2, -0.79, 0.07], [0.36, 0.06, -1.07]]}, {"site": "O3", "mean": -1.42, "tensor": [[-0.93, -0.31, 0.3], [-0.31, -0.9, 0.4], [0.49, 0.49, -2.42]]}, {"site": "F", "mean": -0.87, "tensor": [[-0.78, -0.52, -0.02], [-0.57, -1.35, -0.08], [-0.1, -0.14, -0.49]]}], "infrared_active_frequencies_cm-1": [-303, -222, -28, 49, 50, 58, 62, 65, 70, 75, 83, 89, 99, 107, 386, 388, 398, 398, 538, 542, 554, 554, 640, 652, 794, 797, 1057, 1066, 1079, 1085, 1353, 1358, 1374, 1383, 1498, 1501], "permittivity_that_each_adds": null, "other_optical_frequencies_cm-1": [-24, 36, 44, 51, 59, 71, 75, 78, 82, 94, 97, 122, 126, 291, 296, 389, 391, 449, 451, 540, 544, 575, 580, 695, 699, 757, 768, 1069, 1073, 1241, 1265, 1365, 1377], "highest_polar_longitudinal_frequency_cm-1": 1511}, "structure": {"cell": {"a": 13.642, "b": 7.655, "c": 9.483, "beta": 129.38}, "sites": [["Cs", "4e", 0, 0.1156, 0.25], ["H", "4c", 0.25, 0.25, 0], ["S", "8f", 0.1711, 0.3474, 0.7179], ["O", "8f", 0.0768, 0.2142, 0.6455], ["O", "8f", 0.2193, 0.3853, 0.6245], ["O", "8f", 0.2263, 0.1641, 0.0811], ["F", "8f", 0.1015, 0.4784, 0.2015]], "relaxed_in": "r²SCAN", "starting_structure": "a calculated one from the Materials Project"}, "ground_state": {"method": "r²SCAN", "program": "dft", "energy_above_hull_meV_per_atom": 0, "magnetic_order": "none"}, "notes_on_the_results": {"notes": ["The static permittivity is too unsure to count as a result. A vibration at Γ is imaginary, at 303i cm⁻¹, so in r²SCAN the crystal would distort, unless zero-point motion or heat holds it. The ions' response holds only at a minimum. Moving the atoms along the vibration at 303i cm⁻¹ would lower the space group to Cc. From the electrons and the real vibrations alone, the static permittivity would be 6.31 along b, and from 3.73 to 8.51 in the plane of a and c, with a mean of 6.18. That leaves out a polar vibration that came out imaginary or at zero, so a real crystal's value may be far higher for a field along that vibration's dipole.", "The lowest optical vibration's kinetic energy is 51% H, 29% S and 14% O, and the highest one's 87% H.", "A proton lies in a short hydrogen bond, which harmonic vibrations describe poorly.", "The structure's symmetry forbids piezoelectricity."]}, "run_times": {"this_property": ["r²SCAN DFPT Γ-point phonons, permittivity and Born charges with their ground state (24 atoms, 3×3×3 k-mesh, further k-points of its own for the field's response): 45 s on 16 vCPUs (AMD EPYC)."]}}